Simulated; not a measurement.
{"formula": "NaMgIn2Br5", "space_group": "Cmc2_1", "property": "Bader charges", "method": {"name": "r²SCAN+rVV10, with Bader's analysis of the density", "program": "our DFT code", "known_error": "In our tests on over 100 crystals, our DFT code's and VASP's mean charges of an element differed by 0.01 e in the median, and by about 0.3 e at most, in perchlorates, where our DFT code's match a calculation with all the electrons."}, "notes": ["Sites are numbered by element in the order of the structure's list, and are given only where an element's atoms differ by 0.05 e or more.", "A Bader charge is not an oxidation state: in a salt it's usually smaller, and in an alloy it also counts how the atoms share the space.", "Our own script averages the atoms' charges, and gives any maximum of the density on a bond between two like atoms of a non-metal or metalloid to those atoms.", "The remaining notes are on the crystal's structure and ground state.", "The gap of a halide in r²SCAN+rVV10 is typically 25 to 35% too narrow, by our tests."], "values": {"mean_charges_e": {"Na": 0.86, "Mg": 1.72, "In": 0.74, "Br": -0.81}, "charges_of_unlike_sites_e": {"Br1": -0.73, "Br2": -0.8, "Br3": -0.86, "Br4": -0.83, "Br5": -0.83}, "mean_basin_volumes_Å3": {"Na": 9.9, "Mg": 6.2, "In": 31.0, "Br": 38.7}}, "structure": {"cell": {"a": 4.014, "b": 18.106, "c": 14.964}, "sites": [["Na", "4a", 0, 0.0304, 0], ["Mg", "4a", 0, 0.2836, 0.4309], ["In", "4a", 0, 0.3588, 0.1574], ["In", "4a", 0, 0.4101, 0.7921], ["Br", "4a", 0, 0.0102, 0.6763], ["Br", "4a", 0, 0.1362, 0.4621], ["Br", "4a", 0, 0.1912, 0.0481], ["Br", "4a", 0, 0.2332, 0.8088], ["Br", "4a", 0, 0.4282, 0.3835]], "relaxed_in": "r²SCAN+rVV10", "starting_structure": "a calculated one from the Alexandria database"}, "ground_state": {"method": "r²SCAN+rVV10", "program": "our DFT code", "energy_above_hull_meV_per_atom": 67, "magnetic_order": "none"}, "run_times": {"this_property": ["Our DFT code, r²SCAN+rVV10 single point with Bader charges (18 atoms, 80 k-points): 39 s on 16 vCPUs (Intel Xeon)."]}}